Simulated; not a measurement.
{"formula": "Ti2Ta4W3", "space_group": "P-3m1", "property": "Bader charges", "method": {"name": "r²SCAN, with Bader's analysis of the density", "program": "our DFT code", "known_error": "In our tests on over 100 crystals, our DFT code's and VASP's mean charges of an element differed by 0.01 e in the median, and by about 0.3 e at most, in perchlorates, where our DFT code's match a calculation with all the electrons."}, "notes": ["Sites are numbered by element in the order of the structure's list, and are given only where an element's atoms differ by 0.05 e or more.", "A Bader charge is not an oxidation state: in a salt it's usually smaller, and in an alloy it also counts how the atoms share the space.", "Our own script averages the atoms' charges, and gives any maximum of the density on a bond between two like atoms of a non-metal or metalloid to those atoms.", "Electrons between the atoms, as in an electride, count as an atom's unless the density has a maximum there.", "The values leave out spin–orbit coupling."], "caution": "The crystal's structure or ground state is in some doubt; see the notes after the results.", "structure": {"cell": {"a": 4.554, "c": 8.475}, "sites": [["Ti", "2d", "1/3", "2/3", 0.2291], ["Ta", "2c", 0, 0, 0.3323], ["Ta", "2d", "1/3", "2/3", 0.8891], ["W", "1a", 0, 0, 0], ["W", "2d", "1/3", "2/3", 0.5564]], "relaxed_in": "r²SCAN", "starting_structure": "a calculated one from the Alexandria database"}, "values": {"mean_charges_e": {"Ti": 1.08, "Ta": 0.25, "W": -1.06}, "charges_of_unlike_sites_e": {"W1": -1.44, "W2": -0.87}, "mean_basin_volumes_Å3": {"Ti": 10.6, "Ta": 17.1, "W": 20.9}}, "ground_state": {"method": "r²SCAN", "program": "our DFT code", "energy_above_hull_meV_per_atom": 47, "magnetic_order": "antiferromagnetic"}, "notes_on_the_results": {"notes": ["The remaining notes are on the crystal's structure and ground state.", "DFT often gives a metal weak moments that the real one lacks, so this one's may not be real."]}, "run_times": {"this_property": ["Our DFT code, r²SCAN single point with Bader charges (9 atoms, 726 k-points, spin-polarised): 52 s on 16 vCPUs (AMD EPYC)."]}}